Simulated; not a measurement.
{"formula": "C14H10Hg2S2", "space_group": "P-1", "property": "spin–orbit splittings at the band edges", "method": {"name": "r²SCAN with spin–orbit coupling", "program": "dft", "known_error": "In our tests on 11 semiconductors with no atom heavier than tellurium, r²SCAN's split-off energies were typically 5% under the measured ones (in Carrier and Wei, arXiv:cond-mat/0403409), while its gaps are usually too narrow, and its spin splittings have had only one test against measurement (Sakano et al., arXiv:1205.3005)."}, "notes": ["The bands, and so the gap, were made self-consistent with spin–orbit coupling, with no atom moved.", "The crystal has an inversion, which with time reversal keeps every level twofold, so no band's spins are split.", "Coordinates of k are in the reciprocal axes of the conventional cell."], "caution": "The crystal's structure or ground state is in some doubt; see the notes after the results.", "values": {"r²SCAN_gap_without_the_coupling_eV": 1.83, "r²SCAN_gap_with_the_coupling_eV": 1.82, "valence_top_at": "zone-boundary point k = (0.5, 0, 0.5)", "conduction_bottom_at": "Γ", "valence_spin_splitting_meV": 0, "valence_spin_splitting_coefficient_α_eV_Å": 0, "conduction_spin_splitting_meV": 0, "conduction_spin_splitting_coefficient_α_eV_Å": 0}, "structure": {"cell": {"a": 7.922, "b": 9.153, "c": 9.551, "alpha": 91.59, "beta": 90.12, "gamma": 74.33}, "sites": [["Hg", "2i", 0.0481, 0.2361, 0.3794], ["Hg", "2i", 0.3633, 0.9524, 0.1621], ["C", "2i", 0.0669, 0.7212, 0.0939], ["C", "2i", 0.0827, 0.7536, 0.2353], ["C", "2i", 0.0488, 0.1913, 0.0018], ["C", "2i", 0.1135, 0.5574, 0.68], ["C", "2i", 0.1561, 0.1119, 0.0797], ["C", "2i", 0.2065, 0.6391, 0.3037], ["C", "2i", 0.2026, 0.0401, 0.4598], ["C", "2i", 0.2877, 0.5177, 0.2162], ["C", "2i", 0.2866, 0.9423, 0.5369], ["C", "2i", 0.357, 0.8432, 0.7766], ["C", "2i", 0.378, 0.837, 0.6322], ["C", "2i", 0.4196, 0.3817, 0.2486], ["C", "2i", 0.4194, 0.2152, 0.7756], ["C", "2i", 0.4717, 0.7209, 0.843], ["H", "2i", -0.0051, 0.143, 0.7135], ["H", "2i", 0.1238, 0.4721, 0.5961], ["H", "2i", 0.0598, 0.5193, 0.7727], ["H", "2i", 0.2437, 0.5697, 0.7037], ["H", "2i", 0.2395, 0.6451, 0.4134], ["H", "2i", 0.2602, 0.9337, 0.8306], ["H", "2i", 0.3164, 0.233, 0.8548], ["H", "2i", 0.3713, 0.1793, 0.677], ["H", "2i", 0.4548, 0.321, 0.7613], ["H", "2i", 0.4748, 0.7053, 0.955], ["S", "2i", 0.2081, 0.5455, 0.0476], ["S", "2i", 0.4586, 0.3239, 0.4195]], "relaxed_in": "r²SCAN+rVV10", "starting_structure": "a measured one from the Crystallography Open Database"}, "ground_state": {"method": "r²SCAN+rVV10", "program": "dft", "energy_above_hull_meV_per_atom": 397, "magnetic_order": "none"}, "notes_on_the_results": {"notes": ["Without the coupling, neither edge is a threefold level that lies clear of the other bands, so no split-off energy is given.", "The remaining notes are on the crystal's structure and ground state.", "The crystal's relaxation moved far from the starting structure.", "Its volume ends 8% smaller and its cell's a ends 8% shorter than in the measured structure from which it began. The calculation leaves out thermal and zero-point expansion.", "In our tests on crystals of molecules, so narrow a gap in r²SCAN+rVV10 was typically 25 to 40% narrower than HSE06's, which may itself be too narrow."]}, "run_times": {"this_property": ["r²SCAN single point, 2 runs (56 atoms): 19 s (3×3×3 k-mesh) and 27 s (60 k-points) on 16 vCPUs (Intel Xeon).", "r²SCAN single point with band energies, 2 runs (56 atoms, 3×3×3 k-mesh): 18 s (bands at 14 k-points) and 59 s (bands at 95 k-points) on 16 vCPUs (Intel Xeon).", "r²SCAN+SOC single point with band energies (56 atoms, 3×3×3 k-mesh, with a search for the band edges over many further k-points): 63 s on 16 vCPUs (Intel Xeon).", "Together these used 50 vCPU-minutes."]}}